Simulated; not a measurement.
{"formula": "AgRu(PO4)2", "space_group": "C2/m", "property": "band gap", "method": {"name": "HSE06, without phonons or spin–orbit coupling", "program": "dft", "known_error": "In our one test on a magnet of a 4d or 5d metal HSE06's gap was about 2 eV wider than the measured one, and in 44 magnetic insulators of 3d metals it missed by 0.7 eV on average."}, "notes": ["Whether the gap is direct is judged in the zone of the magnetic cell, which is twice as large as the crystal's primitive cell and folds its bands.", "The remaining notes are on the crystal's structure and ground state.", "Without a U, r²SCAN can turn an insulating oxide or halide with moments into a metal.", "r²SCAN can give a metal moments that are too large, or that the real one lacks, and can choose the wrong order."], "caution": "Some of these results are doubtful; see the notes after them.", "structure": {"cell": {"a": 8.027, "b": 5.21, "c": 7.206, "beta": 93.24}, "sites": [["Ag", "2a", 0, 0, 0], ["Ru", "2c", 0, 0, 0.5], ["P", "4i", 0.3445, 0, 0.2825], ["O", "4i", 0.2331, 0, 0.4507], ["O", "4i", 0.2575, 0, 0.0941], ["O", "8j", 0.0403, 0.2583, 0.6966]], "relaxed_in": "r²SCAN", "starting_structure": "a calculated one, made by putting other elements into a structure from the Materials Project or the Crystallography Open Database and relaxing it with the learned potential PET-OMat"}, "values": {"band_gap_eV": 0.35, "gap_type": "direct", "least_direct_gap_eV": 0.35}, "ground_state": {"method": "r²SCAN", "program": "dft", "energy_above_hull_meV_per_atom": 11, "band_gap_eV": 0.0, "magnetic_order": "antiferromagnetic"}, "notes_on_the_results": {"notes": ["HSE06 can hold up moments and open a false gap in a compound of a 4d or 5d metal that is really a metal, as many ruthenates and molybdates are.", "The remaining notes are on the crystal's structure and ground state.", "The ground state leaves out spin–orbit coupling, which is strong on Ru, and can change or remove the moments, and with them the order and any gap."]}, "run_times": {"this_property": ["HSE06 single point with band energies, 2 runs (24 atoms, 63 k-points, spin-polarised): 89 s (bands at 14 k-points) and 1.8 min (bands at 13 k-points) on 32 vCPUs (AMD EPYC).", "PBEsol+U single point, 6 runs (24 atoms, 12 k-points, spin-polarised): 14 to 18 s each on 4 vCPUs (AMD EPYC), summing to 96 s.", "PBEsol+U search for the lowest filling of the orbitals (24 atoms, 12 k-points, spin-polarised, light settings): 80 s on 4 vCPUs (AMD EPYC).", "HSE06 single point with band energies (24 atoms, 63 k-points, bands at 13 k-points, spin-polarised): 12 min on 32 vCPUs (AMD EPYC).", "Together these used 8.3 vCPU-hours."]}}